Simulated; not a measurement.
{"material": "amorphous Hf₅₃Zr₄₇ oxide", "family": "optical oxide films and glasses", "design": {"base": "Hf", "second": "Zr", "second_percent": 47, "third": null, "third_percent": 0, "fourth": null, "fourth_percent": 0}, "nominal_atomic_percent": {"Hf": 17.67, "O": 66.67, "Zr": 15.67}, "method": "One cell of this glass, which learned potentials quenched from the melt and DFT then relaxed. One cell's values scatter about the glass's. Springs kept the hot anions from pairing. So fast a quench leaves more disorder than a real glass has, and the composition may really crystallise or unmix. VASP then calculated the cells in r²SCAN+rVV10 at one k-point, without spin. A cell counts as relaxed if no force is over 0.15 eV/Å. A learned potential proposes how the ions follow a strain or a field, and directions in which it slides are pinned. That can leave one cell's modulus a fifth too high. The moduli are Voigt's averages, an upper bound. Neighbours are counted within 1.32 times the cation's usual distance to its three nearest anions, and their means are over the cations. The mean bond length averages each kind of bond's median. The formation energy is from the elements' crystals and molecules, whose runs had their own cutoff and k-meshes, with no correction. The electrons' responses are plain r²SCAN's. The spectrum is of independent electrons on a finer mesh, with the empty bands raised by HSE06's shift. Tauc's line is fitted where α is 30,000 to 200,000 per cm, and no gap is given where it ends well below the cells' lowest transitions. The index is at 633 nm, from ε∞ in a finite field, with that spectrum's dispersion.", "check_against_measurements": {"summary": "Against measurements on dense films and bulk glasses of oxides and oxynitrides, this method's mean error, and its root-mean-square error in a change, were: density 1% low and 5% (45 cases); Young's modulus 18% low and 21% (29 cases); index 1% high and 3% (34 cases); dielectric constant κ 3% low and 37% (76 cases); Tauc gap 13% low and 23% (31 cases, and 1 with no value). Over amorphous materials of all sorts, they were 1% high and 2% for 50 bond lengths, and 1% high and 13% for 53 coordination numbers. No formation energy or thermal conductivity was compared.", "properties": {"density": {"bar": "met", "least_change_taken_as_resolved": "12%"}, "Young's modulus": {"bar": "missed, with an error in a change of 21% (23% among films), against a bar of 11% and 64% for predicting no change", "least_change_taken_as_resolved": "26%"}, "refractive index": {"bar": "missed, with an error in a change of 4.1% among films, against a bar of 3.5% and 19% for predicting no change", "least_change_taken_as_resolved": "7%"}, "dielectric constant κ": {"bar": "missed, with an error in a change of 37% (45% among films), against a bar of 15% and 90% for predicting no change", "least_change_taken_as_resolved": "57%"}, "Tauc gap": {"bar": "missed, with an error in a change of 23%, against a bar of 9% and 39% for predicting no change", "least_change_taken_as_resolved": "26%"}, "mean bond length": {"bar": "missed, with an error in a change of 2.7% among films, against a bar of 2% and 22% for predicting no change", "least_change_taken_as_resolved": "4%"}, "mean coordination number": {"bar": "missed, with an error in a change of 13% (15% among films), against a bar of 10% and 69% for predicting no change", "least_change_taken_as_resolved": "17%"}}}, "known_limit": "In the comparison with measurements, five of nine films with much La or Zr had a calculated κ of 1.6 to 1.8 times the measured one, though two of LaLuO₃ had a third too little. So a rise in κ that comes from adding either may not be real.", "atoms_in_the_cell": {"Hf": 18, "O": 68, "Zr": 16}, "density_g_per_cm3": 7.613, "youngs_modulus_gpa": 132.422, "mean_coordination": 6.382, "mean_bond_length_angstrom": 2.113, "formation_energy_ev_per_atom": -3.704, "static_dielectric_constant": 21.377, "refractive_index": 2.144, "tauc_gap_ev": 5.222, "bulk_modulus_gpa": 132.426, "shear_modulus_gpa": 49.658, "electronic_dielectric_constant": 4.454, "hse06_gap_between_levels_at_gamma_ev": 5.272, "failures": [], "structure_from_the_learned_potential": {"cubic_cell_side_angstrom": 10.807, "positions_angstrom": {"Hf": [[1.483, 0.715, 9.523], [1.547, 3.16, 2.633], [2.895, 8.029, 5.225], [10.548, 10.348, 5.286], [9.682, 6.148, 3.228], [3.831, 10.58, 0.57], [3.94, 3.264, 0.142], [7.219, 5.895, 1.055], [9.38, 8.419, 0.296], [9.419, 0.702, 8.698], [6.431, 1.872, 2.259], [9.298, 3.538, 0.503], [4.637, 7.437, 1.643], [5.626, 9.833, 5.345], [1.178, 5.271, 5.139], [4.915, 1.339, 7.638], [4.05, 9.101, 8.51], [7.301, 4.568, 6.047]], "O": [[3.084, 4.649, 9.746], [2.798, 1.575, 0.179], [2.355, 8.574, 7.218], [9.274, 0.684, 6.593], [6.702, 0.178, 3.773], [8.348, 1.974, 1.63], [8.5, 3.277, 5.136], [4.405, 10.224, 6.971], [7.318, 8.664, 5.183], [5.396, 4.99, 5.277], [0.283, 7.9, 10.195], [5.721, 4.965, 8.271], [1.577, 6.275, 8.724], [6.017, 8.475, 2.989], [3.86, 1.45, 5.589], [5.49, 3.362, 1.362], [3.456, 2.139, 3.035], [9.053, 2.625, 9.518], [2.658, 7.337, 1.046], [8.735, 9.701, 9.548], [10.253, 8.834, 6.526], [8.088, 9.981, 1.185], [4.345, 7.114, 8.562], [6.129, 2.603, 4.12], [9.925, 6.746, 7.835], [2.757, 6.111, 6.122], [0.12, 6.797, 1.662], [5.11, 2.642, 9.371], [7.295, 1.026, 9.013], [3.843, 7.177, 3.558], [0.062, 2.694, 1.343], [0.333, 4.61, 3.352], [8.36, 7.427, 1.952], [1.347, 7.024, 4.095], [10.072, 5.866, 5.352], [3.867, 9.769, 4.405], [8.463, 4.364, 7.745], [10.591, 9.482, 1.772], [1.221, 0.881, 5.614], [5.637, 0.605, 0.981], [5.044, 8.98, 0.365], [0.339, 10.255, 8.43], [4.87, 0.057, 9.374], [7.296, 6.577, 6.961], [6.206, 8.818, 8.734], [0.447, 2.032, 8.317], [8.723, 4.813, 1.999], [5.517, 6.399, 0.055], [10.542, 0.636, 10.632], [2.193, 3.526, 4.696], [2.713, 9.973, 2.088], [6.461, 2.814, 6.883], [8.005, 7.097, 10.272], [10.616, 4.842, 10.314], [7.806, 6.047, 4.466], [7.519, 4.4, 10.513], [6.495, 0.453, 6.443], [4.877, 7.921, 5.851], [1.372, 9.475, 4.322], [3.675, 3.504, 6.917], [9.554, 8.188, 4.049], [2.892, 1.317, 8.162], [0.9, 1.147, 3.02], [0.851, 4.225, 6.919], [9.213, 0.173, 3.884], [5.832, 5.956, 2.504], [2.431, 4.328, 1.282], [2.6, 9.786, 9.871]], "Zr": [[8.88, 7.407, 5.993], [6.745, 10.211, 10.166], [1.334, 8.317, 2.44], [5.859, 6.843, 4.408], [7.931, 9.217, 3.138], [7.779, 1.456, 5.269], [1.854, 2.382, 6.806], [1.533, 5.981, 10.763], [2.64, 0.455, 4.019], [10.32, 4.859, 8.29], [10.108, 0.719, 1.81], [4.333, 3.245, 4.81], [7.055, 3.217, 8.917], [6.421, 6.794, 8.889], [3.618, 5.348, 7.918], [0.608, 8.208, 8.212]]}}, "structure_relaxed_by_dft": {"cubic_cell_side_angstrom": 10.791, "positions_angstrom": {"Hf": [[1.48, 0.717, 9.498], [1.54, 3.141, 2.629], [2.877, 8.013, 5.223], [10.531, 10.323, 5.263], [9.672, 6.136, 3.232], [3.82, 10.574, 0.558], [3.949, 3.264, 0.145], [7.2, 5.876, 1.068], [9.361, 8.396, 0.292], [9.403, 0.701, 8.675], [6.415, 1.886, 2.258], [9.276, 3.53, 0.488], [4.626, 7.446, 1.662], [5.618, 9.824, 5.324], [1.17, 5.25, 5.129], [4.909, 1.331, 7.626], [4.047, 9.079, 8.484], [7.327, 4.554, 6.011]], "O": [[3.081, 4.64, 9.741], [2.789, 1.581, 0.175], [2.355, 8.55, 7.207], [9.264, 0.664, 6.573], [6.676, 0.201, 3.76], [8.314, 1.973, 1.603], [8.538, 3.256, 5.125], [4.403, 10.213, 6.957], [7.328, 8.686, 5.193], [5.393, 4.985, 5.29], [0.285, 7.883, 10.185], [5.703, 4.949, 8.272], [1.544, 6.227, 8.697], [5.994, 8.484, 3.03], [3.872, 1.436, 5.57], [5.508, 3.405, 1.362], [3.471, 2.135, 3.014], [9.051, 2.64, 9.472], [2.654, 7.312, 1.051], [8.722, 9.683, 9.538], [10.261, 8.818, 6.511], [8.07, 9.969, 1.187], [4.336, 7.089, 8.543], [6.145, 2.634, 4.122], [9.874, 6.759, 7.848], [2.751, 6.089, 6.106], [0.109, 6.786, 1.658], [5.1, 2.633, 9.361], [7.282, 1.032, 8.996], [3.825, 7.156, 3.57], [0.046, 2.693, 1.358], [0.333, 4.601, 3.345], [8.337, 7.421, 1.959], [1.325, 7.001, 4.087], [10.055, 5.86, 5.365], [3.848, 9.739, 4.412], [8.444, 4.391, 7.724], [10.572, 9.468, 1.753], [1.223, 0.865, 5.595], [5.61, 0.635, 0.977], [5.047, 8.98, 0.38], [0.328, 10.233, 8.427], [4.86, 0.055, 9.361], [7.251, 6.57, 6.917], [6.198, 8.797, 8.725], [0.439, 2.009, 8.288], [8.723, 4.813, 1.984], [5.505, 6.415, 0.07], [10.515, 0.662, 10.609], [2.191, 3.503, 4.689], [2.729, 9.94, 2.086], [6.468, 2.814, 6.86], [7.999, 7.067, 10.262], [10.602, 4.831, 10.308], [7.803, 6.042, 4.451], [7.502, 4.397, 10.491], [6.488, 0.448, 6.443], [4.861, 7.924, 5.856], [1.373, 9.445, 4.314], [3.685, 3.477, 6.909], [9.554, 8.185, 4.048], [2.884, 1.304, 8.136], [0.913, 1.125, 3.001], [0.85, 4.208, 6.908], [9.201, 0.173, 3.862], [5.816, 5.969, 2.52], [2.433, 4.321, 1.293], [2.602, 9.772, 9.845]], "Zr": [[8.862, 7.41, 5.994], [6.73, 10.2, 10.153], [1.322, 8.297, 2.432], [5.842, 6.824, 4.432], [7.918, 9.202, 3.134], [7.774, 1.447, 5.26], [1.85, 2.367, 6.778], [1.539, 5.948, 10.758], [2.643, 0.447, 4.005], [10.317, 4.873, 8.283], [10.078, 0.721, 1.802], [4.34, 3.245, 4.811], [7.044, 3.223, 8.888], [6.412, 6.773, 8.876], [3.603, 5.332, 7.899], [0.604, 8.196, 8.204]]}}, "run_times": ["melt and quench on the learned potential PET-MAD-S 1.6 (with VASP's single points, to correct its pressure), 4 runs (102 atoms): 6,492 to 8,487 s each on 4 vCPUs (AMD EPYC, Intel Xeon).", "r²SCAN+rVV10 relaxation in VASP, 6 runs (102 atoms): 265 to 737 s each on 16 vCPUs (AMD EPYC, Intel Xeon).", "r²SCAN response to a field in VASP, 4 runs (102 atoms): 1,062 to 2,627 s each on 16 vCPUs (AMD EPYC, Intel Xeon).", "r²SCAN+rVV10 force constants in VASP, 4 runs (102 atoms): 461 to 598 s each on 16 vCPUs (Intel Xeon).", "r²SCAN+rVV10 elastic constants in VASP, 6 runs (102 atoms): 840 to 8,031 s each on 16 vCPUs (AMD EPYC, Intel Xeon).", "HSE06 levels in VASP, 4 runs (102 atoms): 199 to 221 s each on 16 vCPUs (AMD EPYC).", "r²SCAN optical spectrum in VASP, 4 runs (102 atoms): 927 to 1,144 s each on 16 vCPUs (AMD EPYC).", "melt and quench on the learned potential PET-MAD-S 1.6, 2 runs (102 atoms): 3,666 to 9,513 s each on 4 vCPUs (AMD EPYC, Intel Xeon)."]}